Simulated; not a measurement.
{"formula": "CeIr2Si", "space_group": "I4_1/amd", "property": "relaxed structure and formation energy", "method": {"name": "r²SCAN", "program": "our DFT code", "known_error": "On alloys and other crystals with few anions or none in our tests, it missed measured formation enthalpies by 0.05 eV per atom and volumes by 1.5% on average."}, "notes": ["A learned potential took the relaxation's first steps, and DFT finished it. No distortion of lower symmetry was looked for, except any that an order of spins or orbitals brings, so the crystal may be unstable against one.", "The values with spin–orbit coupling rest on a further run, with no atom moved and the spins started along c. All the others leave it out. In our tests on six compounds, our DFT code and VASP differed by 0.01 eV per atom on average in the coupling's effect on the formation energy.", "The hull is built from a list of measured and predicted phases of these elements, in the same method. Most of those were relaxed by a learned potential and then loosely by DFT, which in a few left the potential's cell as it was.", "In our tests the cohesive energies of 22 transition metals missed by 0.4 eV per atom on average, and a compound carries its elements' errors in proportion.", "The states at the Fermi level are averaged over about 0.1 eV.", "A label such as Ir1 counts that element's sites, in the structure's order.", "The formation energy is relative to fcc Ce, fcc Ir and diamond Si.", "r²SCAN leaves the 4f electron of trivalent Ce at the Fermi level, which can make an insulator a metal. A partly filled 4f shell has several states in r²SCAN, and a calculation can end in one that is up to 0.1 eV per atom above the lowest.", "r²SCAN can give a metal moments that are too large, or that the real one lacks, and can choose the wrong order.", "The moment on Ce is the spin alone, without the orbital moment, which opposes the spin and is usually larger."], "caution": "Some of these results are doubtful; see the notes after them.", "structure": {"origin_choice": 2, "cell": {"a": 4.064, "c": 35.598}, "sites": [["Ce", "8e", 0, 0.25, 0.0504], ["Ir", "4a", 0, 0.75, 0.125], ["Ir", "4b", 0, 0.25, 0.375], ["Ir", "8e", 0, 0.25, 0.2274], ["Si", "8e", 0, 0.25, 0.1609]], "relaxed_in": "r²SCAN", "before_relaxation": {"source": "a measured one from the Crystallography Open Database", "space_group": "I4_1/amd", "origin_choice": 2, "cell": {"a": 4.07, "c": 35.408}, "sites": [["Ce", "8e", 0, 0.25, 0.0505], ["Ir", "4a", 0, 0.75, 0.125], ["Ir", "4b", 0, 0.25, 0.375], ["Ir", "8e", 0, 0.25, 0.2281], ["Si", "8e", 0, 0.25, 0.1614]]}}, "values": {"formation_energy_eV_per_atom": -1.086, "energy_above_hull_meV_per_atom": 0, "cohesive_energy_eV_per_atom": 6.81, "band_gap_eV": 0.0, "states_at_fermi_level_per_eV_per_atom": 0.71, "unenhanced_sommerfeld_coefficient_mJ_per_K2_per_mol_of_atoms": 1.68, "density_g_per_cm3": 12.49, "volume_Å3_per_atom": 18.37, "magnetic_order": "antiferromagnetic", "kind_of_order_is_decided_in_this_method": false, "net_moment_μB_per_formula_unit": 0.0, "formation_energy_with_spin_orbit_eV_per_atom": -1.071, "band_gap_with_spin_orbit_eV": 0.0, "states_at_fermi_level_with_spin_orbit_per_eV_per_atom": 0.71, "dimensions_of_bonding": 3, "is_polar": false, "nearest_neighbours_Å": {"Ir–Si": 2.37, "Ce–Ir": 3.04}, "neighbours": {"Ce": "10 Ir (4 at 3.04, 2 at 3.30 and 4 at 3.34 Å) and 4 Si at 3.19 Å", "Ir1": "4 Si at 2.40 Å, 4 Ir at 2.87 Å and 4 Ce at 3.34 Å", "Ir2": "4 Si at 2.40 Å, 4 Ir at 2.87 Å and 4 Ce at 3.34 Å", "Ir3": "1 Si at 2.37 Å, 2 Ir at 2.59 Å and 6 Ce (4 at 3.04 and 2 at 3.30 Å)", "Si": "5 Ir (1 at 2.37 and 4 at 2.40 Å) and 4 Ce at 3.19 Å"}, "shortest_distances_of_other_pairs_Å": {"Si–Si": 3.85}, "lowest_mixture_of_other_formulas": [{"formula": "Ce2Ir3Si", "space_group": "R-3m", "share_of_atoms": 0.536, "formation_energy_eV_per_atom": -0.99, "structure_is_from": "Alexandria"}, {"formula": "Ce4Ir13Si9", "space_group": "Pmmn", "share_of_atoms": 0.464, "formation_energy_eV_per_atom": -1.046, "structure_is_by_analogy": true}], "energy_above_that_mixture_meV_per_atom": -70}, "measured": ["Measured at an unlisted temperature: a = 4.070 Å and c = 35.408 Å (Gribanov et al., Journal of Solid State Chemistry, 2010; COD 1563568). The relaxed volume is 0.2% larger. In the measured cell, the relaxed fractional coordinates put every atom within 0.03 Å of its measured place.", "Measured: volume 18.33 Å³/atom (293 K, diffraction)."], "notes_on_the_results": {"notes": ["Another structure of this formula, one built by analogy with a form of CeRh₂Si, in space group Cmcm, lies 2 meV per atom above the crystal, which counts as a tie, and has nearly the same volume.", "The relaxed crystal is itself among the listed phases, one from the Materials Project, and the Materials Project or the COD lists a sample in its space group.", "The magnetic order is undecided, since the lowest states are too close to rank with confidence."]}, "run_times": {"relaxation_and_ground_state": ["Our DFT code, r²SCAN single point, 2 runs (16 atoms): 61 s (200 k-points, light settings) and 97 s (49 k-points, spin-polarised) on 4 vCPUs (AMD EPYC).", "Our DFT code, r²SCAN single point, 12 runs (spin-polarised): from 36 s (16 atoms, 200 k-points, light settings) to 10 min (64 atoms, 100 k-points, light settings) on 16 vCPUs (AMD EPYC), summing to 33 min.", "Our DFT code, r²SCAN relaxation (16 atoms, 243 k-points, spin-polarised, 6 steps): 3.1 min on 16 vCPUs (AMD EPYC).", "Our DFT code, r²SCAN single point with band energies (16 atoms, 288 k-points, bands at 103 k-points, spin-polarised): 3.2 min on 16 vCPUs (AMD EPYC).", "Our DFT code, r²SCAN single point with density of states (16 atoms, 81 k-points, 648-point k-mesh for the density of states, spin-polarised): 83 s on 16 vCPUs (AMD EPYC).", "Our DFT code, r²SCAN+SOC single point with density of states (16 atoms, 81 k-points, 648-point k-mesh for the density of states): 6.3 min on 16 vCPUs (AMD EPYC).", "Together these used 13 vCPU-hours."]}}